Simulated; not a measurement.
{"material": "amorphous SiO₂/largely crystalline HfO₂ with an oxide layer of Th, at 3.6×10¹⁴ cations/cm²", "family": "thinner and thicker dipole layers between amorphous silica and largely crystalline hafnia", "design": {"dopant": "Th", "codopant": null, "share": 50, "cations": 4}, "added_cations_1e14_per_cm2": {"Th": 3.63}, "method": "Learned potentials made this structure. NEP89 quenched the two films, and PET-MAD relaxed them, and then, with every mass set to 25 u, melted the middle of the stack at 5000 K, held it at 3200 K for 4.5 ps, cooled it to 1400 K in 9 ps and then to 100 K, and relaxed it. r²SCAN at 500 eV (PAW, Γ point, dipole correction) then relaxed it for up to 12 steps, towards 0.12 eV/Å. Atoms tagged 0 stayed where the potentials put them, and those tagged 2 moved as one body. The undoped stacks' and crystalline oxides' values were calculated beforehand in the DFT code, with the same PAW files. A threshold shift is the vacuum step of a blank, which is the same stack with a layer of HfO₂, less this stack's. The blank's layer has as many cations as this one. What HSE06 adds to the blank is taken from a blank with eight. No cell was tested for whether bonds still join the silica to the hafnia.", "check_against_measurements": "At this dose the method failed its check. With La, Al and Y, mean shifts from the blank were 0.165 V off, where predicting no shift gives 0.166, though the three came out in the measured order. From the stack with no layer, which wasn't the check's zero, they were 0.05 V off. The measured values were interpolated or scaled from other doses, and the other elements and quantities are unchecked at this one. No measured shift was compared for Th.", "limits": "There is no silicon channel, gate metal or fixed charge, and the layer was put at the interface by hand. The potentials have no explicit long-range electrostatics. PET-MAD's energies favour large dipoles more than r²SCAN's do, so it probably exaggerates differences between layers. The slab's free faces can set its gap. The melt's height is fixed by an assumed volume for each oxide, which the added thickness mostly repeats.", "note": "This is one small glass. Its step scatters from glass to glass by 0.6 to 1.2 V, depending on the layer, so only the mean of many is a prediction. A state's shares are as the DFT code divides it among the atoms, and another division would give other shares.", "zero_of_the_shifts": "The blank only adds HfO₂ to HfO₂, which should shift nothing, yet its vacuum step lies 0.21 ± 0.05 V from that of the stack with no layer, for an unknown cause. So the zero of these shifts is unsure by about that much, and those from the blank were mostly more negative than the measured ones.", "threshold_shift_of_all_cells_V": {"mean": -0.391, "standard_error": 0.071, "cells": 128, "mean_from_the_stack_with_no_layer": -0.178}, "r2SCAN": {"vacuum_step_hafnia_less_silica_eV": -0.5, "slab_gap_eV": 4.385, "highest_filled_state_shares": {"O": 0.94, "Si": 0.0, "Hf": 0.04, "Th": 0.02}, "lowest_empty_state_shares": {"O": 0.42, "Si": 0.01, "Hf": 0.55, "Th": 0.03}, "threshold_shift_V": -0.77, "largest_force_left_eV_per_angstrom": 0.411, "dopants": {"Th": {"effective_coordination_number": 5.48, "oxygen_bond_angstrom": 2.327, "share_of_its_oxygens_on_Si": 0.32, "share_of_its_oxygens_on_Hf": 0.74}}, "Si_O_Si_bridges": 41, "oxygens_on_one_Si": 13, "O_O_bonds": 0}, "structure_from_the_learned_potentials": {"cell_angstrom": [10.5, 10.5, 28.0], "elements": "O O Si Si O O O O O Si O O O Si Si Si O O Si O Si O O Si O Si O Si O O O O O O O Si Si O Si O Si Si Si O O O Si Si O Si O O O O Si O O Si O O O O O O Si O O O O O Si O Hf O O O O Hf Hf Hf O O O O O Hf O Hf O Hf O O O O Hf Hf O O Hf O O O Hf Hf Hf O O O O Hf O O Hf O O Hf Hf O O O O O O O O Hf O Hf O O O O Hf O O O Hf Hf O Hf O O Hf O Th Th Th O O Th O O O O O O", "tags": "010111000101001111101011001110110110000000100001010000011011101101010011221212221111212121112222121211121222112221121122122111121112122122211212111111111111", "positions_angstrom": [[4.548, 9.423, 6.159], [9.857, 3.508, 9.224], [1.286, 8.733, 8.768], [0.723, 2.683, 9.548], [3.912, 1.778, 13.143], [3.297, 0.693, 10.309], [8.358, 1.677, 8.329], [8.595, 7.397, 7.623], [8.01, 4.345, 7.434], [4.666, 6.466, 10.118], [7.079, 8.586, 5.67], [0.816, 1.659, 10.797], [4.397, 6.359, 8.546], [4.321, 5.8, 7.05], [5.712, 8.337, 12.063], [3.572, 10.267, 15.891], [9.131, 8.647, 10.124], [10.467, 2.381, 13.996], [0.485, 6.315, 12.928], [0.946, 1.65, 8.311], [9.346, 7.348, 9.093], [2.76, 8.645, 8.081], [5.882, 1.211, 9.542], [4.274, 3.136, 12.297], [8.089, 6.135, 5.443], [7.242, 4.876, 6.09], [5.791, 9.824, 12.578], [4.336, 1.737, 9.647], [1.805, 0.174, 12.528], [6.336, 0.711, 5.187], [4.887, 7.988, 10.681], [3.36, 5.829, 10.828], [6.229, 2.314, 7.227], [1.873, 7.083, 13.288], [2.76, 3.847, 12.364], [0.662, 1.818, 6.701], [0.393, 9.435, 6.094], [3.767, 2.085, 8.161], [6.037, 2.273, 5.629], [2.039, 2.406, 6.125], [8.977, 3.139, 7.898], [6.831, 1.205, 8.227], [1.833, 0.348, 10.953], [0.237, 0.528, 5.794], [6.647, 10.227, 7.606], [4.456, 2.57, 5.488], [3.451, 2.866, 6.744], [8.858, 8.469, 11.717], [1.895, 8.942, 5.652], [2.184, 4.762, 11.1], [9.952, 2.892, 6.616], [6.951, 3.549, 5.118], [3.434, 4.455, 7.026], [9.718, 8.455, 5.5], [8.378, 7.651, 6.035], [4.473, 2.979, 10.686], [1.857, 3.826, 9.814], [3.227, 8.516, 6.507], [8.607, 9.655, 12.742], [0.813, 5.443, 11.579], [8.578, 4.582, 16.137], [3.613, 6.975, 6.179], [5.626, 3.585, 13.016], [6.045, 5.67, 10.473], [6.135, 9.835, 6.109], [8.632, 6.16, 9.993], [0.512, 7.299, 8.945], [9.849, 7.434, 12.485], [0.296, 9.447, 7.707], [5.799, 5.492, 6.484], [7.474, 6.008, 11.15], [1.345, 9.518, 10.166], [1.451, 0.076, 21.353], [5.286, 8.83, 20.874], [2.612, 6.793, 16.034], [0.083, 0.08, 22.826], [6.004, 10.443, 18.573], [9.288, 1.825, 22.453], [1.45, 7.076, 21.352], [9.288, 8.824, 22.456], [4.718, 0.884, 15.945], [9.414, 4.03, 18.725], [6.792, 6.792, 19.172], [4.1, 8.953, 15.124], [5.331, 7.079, 22.832], [10.392, 3.813, 15.414], [8.143, 0.075, 22.881], [0.656, 5.208, 18.75], [2.563, 1.826, 21.069], [2.592, 7.694, 17.776], [6.233, 5.734, 16.978], [2.226, 0.475, 15.237], [0.084, 7.078, 22.826], [8.143, 3.576, 22.88], [4.036, 8.824, 22.457], [6.7, 7.076, 21.358], [1.283, 3.406, 19.3], [0.036, 5.332, 20.868], [3.552, 7.178, 14.285], [7.811, 1.826, 21.069], [2.904, 9.817, 17.307], [8.201, 1.678, 18.214], [7.986, 5.28, 18.07], [1.451, 3.576, 21.352], [0.806, 0.041, 16.737], [8.142, 7.075, 22.882], [5.332, 0.078, 22.83], [7.812, 5.327, 21.068], [1.294, 7.194, 19.294], [3.014, 4.664, 16.325], [7.814, 8.825, 21.07], [5.332, 3.578, 22.832], [4.035, 5.325, 22.458], [4.513, 7.549, 18.258], [9.483, 6.565, 18.458], [4.036, 1.824, 22.458], [1.805, 1.816, 13.744], [0.721, 8.522, 17.249], [0.036, 8.83, 20.869], [5.285, 5.33, 20.874], [8.451, 9.063, 17.828], [0.083, 3.577, 22.824], [2.89, 3.577, 22.88], [0.211, 2.012, 16.869], [2.919, 5.604, 18.278], [10.026, 2.093, 18.773], [6.61, 2.782, 15.453], [6.7, 0.075, 21.358], [4.43, 3.787, 17.471], [6.593, 3.993, 19.071], [10.081, 9.943, 15.381], [2.891, 0.075, 22.88], [8.486, 9.105, 14.708], [0.036, 1.831, 20.867], [2.564, 8.826, 21.066], [4.329, 5.39, 14.879], [9.287, 5.326, 22.454], [6.699, 3.576, 21.358], [5.284, 1.831, 20.874], [5.021, 5.477, 18.67], [7.096, 10.247, 15.418], [2.89, 7.076, 22.879], [10.024, 8.512, 18.809], [2.563, 5.326, 21.067], [6.4, 8.594, 17.506], [6.036, 1.232, 14.036], [6.135, 2.0, 17.722], [2.12, 3.334, 15.129], [7.758, 5.297, 12.525], [6.749, 5.175, 14.653], [5.25, 7.22, 13.144], [7.61, 7.4, 15.198], [0.936, 4.853, 16.811], [7.308, 7.705, 11.631], [10.478, 5.361, 14.109], [0.326, 0.087, 18.799]]}, "structure_after_r2SCAN": {"cell_angstrom": [10.5, 10.5, 28.0], "elements": "O O Si Si O O O O O Si O O O Si Si Si O O Si O Si O O Si O Si O Si O O O O O O O Si Si O Si O Si Si Si O O O Si Si O Si O O O O Si O O Si O O O O O O Si O O O O O Si O Hf O O O O Hf Hf Hf O O O O O Hf O Hf O Hf O O O O Hf Hf O O Hf O O O Hf Hf Hf O O O O Hf O O Hf O O Hf Hf O O O O O O O O Hf O Hf O O O O Hf O O O Hf Hf O Hf O O Hf O Th Th Th O O Th O O O O O O", "tags": "010111000101001111101011001110110110000000100001010000011011101101010011221212221111212121112222121211121222112221121122122111121112122122211212111111111111", "positions_angstrom": [[4.548, 9.423, 6.159], [9.862, 3.49, 9.226], [1.286, 8.733, 8.768], [0.752, 2.699, 9.532], [3.971, 1.758, 13.059], [3.334, 0.647, 10.275], [8.358, 1.677, 8.329], [8.595, 7.397, 7.623], [8.01, 4.345, 7.434], [4.722, 6.43, 10.104], [7.079, 8.586, 5.67], [0.926, 1.72, 10.819], [4.397, 6.359, 8.546], [4.321, 5.8, 7.05], [5.778, 8.344, 11.965], [3.545, 10.379, 15.733], [9.093, 8.702, 10.082], [10.436, 2.505, 13.747], [0.539, 6.342, 12.738], [0.946, 1.65, 8.311], [9.352, 7.385, 9.09], [2.76, 8.645, 8.081], [5.895, 1.194, 9.54], [4.297, 3.116, 12.221], [8.089, 6.135, 5.443], [7.242, 4.876, 6.09], [5.835, 9.864, 12.369], [4.347, 1.71, 9.625], [1.854, 0.151, 12.508], [6.336, 0.711, 5.187], [4.924, 7.964, 10.613], [3.451, 5.758, 10.845], [6.229, 2.314, 7.227], [1.931, 7.136, 13.002], [2.729, 3.742, 12.247], [0.662, 1.818, 6.701], [0.393, 9.435, 6.094], [3.767, 2.085, 8.161], [6.037, 2.273, 5.629], [2.039, 2.406, 6.125], [8.977, 3.139, 7.898], [6.831, 1.205, 8.227], [1.877, 0.334, 10.941], [0.237, 0.528, 5.794], [6.647, 10.227, 7.606], [4.456, 2.57, 5.488], [3.451, 2.866, 6.744], [8.863, 8.492, 11.7], [1.895, 8.942, 5.652], [2.218, 4.73, 10.995], [9.952, 2.892, 6.616], [6.951, 3.549, 5.118], [3.434, 4.455, 7.026], [9.718, 8.455, 5.5], [8.378, 7.651, 6.035], [4.479, 2.986, 10.608], [1.909, 3.839, 9.675], [3.227, 8.516, 6.507], [8.603, 9.582, 12.82], [0.838, 5.393, 11.435], [8.539, 4.64, 15.925], [3.613, 6.975, 6.179], [5.614, 3.664, 12.902], [6.11, 5.647, 10.402], [6.135, 9.835, 6.109], [8.678, 6.154, 9.927], [0.512, 7.299, 8.945], [9.916, 7.423, 12.27], [0.296, 9.447, 7.707], [5.799, 5.492, 6.484], [7.537, 5.991, 11.084], [1.326, 9.54, 10.147], [1.337, 0.226, 21.067], [5.172, 8.981, 20.588], [2.513, 6.9, 15.768], [-0.031, 0.23, 22.54], [6.252, 10.672, 18.788], [9.174, 1.976, 22.168], [1.337, 7.227, 21.066], [9.174, 8.975, 22.17], [4.785, 0.87, 15.951], [9.329, 4.178, 18.517], [6.727, 6.983, 18.906], [4.01, 9.089, 14.894], [5.217, 7.23, 22.546], [10.348, 3.894, 15.193], [8.029, 0.226, 22.596], [0.584, 5.349, 18.496], [2.449, 1.976, 20.784], [2.508, 7.808, 17.491], [6.178, 5.794, 16.746], [2.271, 0.679, 15.091], [-0.03, 7.229, 22.541], [8.029, 3.727, 22.594], [3.922, 8.975, 22.171], [6.586, 7.227, 21.072], [1.209, 3.544, 19.018], [-0.078, 5.482, 20.583], [3.531, 7.28, 14.092], [7.697, 1.977, 20.784], [2.898, 9.919, 17.153], [8.166, 1.849, 17.834], [7.949, 5.431, 17.798], [1.337, 3.727, 21.067], [0.8, 0.247, 16.483], [8.028, 7.226, 22.597], [5.218, 0.228, 22.545], [7.698, 5.478, 20.783], [1.193, 7.366, 18.999], [2.933, 4.769, 16.092], [7.7, 8.976, 20.784], [5.218, 3.728, 22.546], [3.921, 5.476, 22.172], [4.44, 7.656, 17.963], [9.427, 6.706, 18.172], [3.922, 1.975, 22.173], [1.77, 1.947, 13.505], [0.689, 8.686, 16.934], [-0.077, 8.981, 20.584], [5.171, 5.481, 20.589], [8.472, 9.033, 17.216], [-0.031, 3.728, 22.539], [2.777, 3.727, 22.594], [0.195, 2.196, 16.645], [2.847, 5.751, 18.035], [9.941, 2.246, 18.511], [6.594, 2.735, 15.318], [6.586, 0.226, 21.073], [4.346, 3.903, 17.27], [6.528, 4.143, 18.835], [10.06, 10.241, 15.152], [2.777, 0.226, 22.595], [8.513, 9.062, 14.862], [-0.078, 1.981, 20.582], [2.45, 8.977, 20.78], [4.238, 5.471, 14.672], [9.173, 5.476, 22.169], [6.586, 3.727, 21.072], [5.171, 1.982, 20.588], [4.942, 5.617, 18.406], [6.936, 10.099, 15.288], [2.776, 7.226, 22.594], [9.977, 8.657, 18.468], [2.449, 5.477, 20.782], [6.278, 8.888, 17.602], [6.085, 1.156, 13.918], [6.075, 2.218, 17.572], [2.086, 3.403, 14.939], [7.843, 5.234, 12.418], [6.699, 5.229, 14.479], [5.321, 7.27, 13.08], [7.75, 7.266, 14.889], [0.874, 4.987, 16.576], [7.343, 7.679, 11.561], [10.561, 5.442, 13.958], [0.211, 0.219, 18.524]]}, "run_times": ["melt and quench of 2 cells with the learned potential PET-MAD, 64 runs (156 atoms): 2,173 to 4,870 s each on 4 vCPUs (AMD EPYC, Intel Xeon).", "r²SCAN relaxation, 128 runs (156 atoms): 116 to 802 s each on 16 vCPUs (AMD EPYC, Intel Xeon).", "HSE06 single point, 4 runs (156 atoms): 356 to 681 s each on 16 vCPUs (AMD EPYC, Intel Xeon)."]}